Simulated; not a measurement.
{"formula": "Mo2C", "space_group": "P-31m", "property": "phonon-limited electrical resistivity", "method": {"name": "Harmonic phonons and their coupling to the electrons by linear response in r²SCAN, without spin–orbit coupling, and then the Boltzmann equation, whose result our own script scales to the converged plasma energy", "program": "dft", "known_error": "In our tests it gave 0.35 to 1.6 times the measured resistivities of 37 compounds, and typically 0.85 times."}, "notes": ["The mesh of phonons stands for a supercell 11 Å wide. The electrons' smearing of 0.4 eV, with which the phonons were calculated, can hide a weak charge-density wave.", "The resistivity that is given without an axis is the inverse of the conductivity's mean over directions, the mean free path is a mean too, and the plasma energy a root mean square.", "In our tests on 20 superconductors, λ in r²SCAN was typically 1.5 times the value inferred from experiment."], "structure": {"cell": {"a": 5.214, "c": 4.756}, "sites": [["Mo", "6k", 0.3333, 0, 0.2485], ["C", "1a", 0, 0, 0], ["C", "2d", "1/3", "2/3", 0.5]], "relaxed_in": "r²SCAN", "starting_structure": "a calculated one from the Open Quantum Materials Database"}, "values": {"resistivity_300K_microohm_cm": 49, "resistivity_by_axis_300K_microohm_cm": {"a": 48, "c": 50}, "resistivity_rise_300K_percent_per_K": 0.39, "resistivity_77K_microohm_cm": 6.6, "resistivity_of_8nm_wire_along_best_of_three_axes_300K_microohm_cm": 59, "current_weighted_mean_free_path_300K_nm": 2.3, "drude_lifetime_300K_fs": 4.6, "electronic_thermal_conductivity_by_wiedemann_franz_300K_W_per_m_K": 15, "plasma_energy_eV": 4.7, "plasma_energy_by_axis_eV": {"a": 4.7, "c": 4.6}, "root_mean_square_fermi_speed_1e6_m_per_s": 0.41, "states_of_both_spins_at_fermi_level_per_eV_per_atom": 0.64, "electron_phonon_coupling_lambda": 1.03, "transport_electron_phonon_coupling": 1.01, "phonon_energy_below_which_half_of_the_transport_coupling_lies_meV": 19, "phonon_energy_below_which_half_of_the_resistivity_at_77K_lies_meV": 16}, "measured": ["Measured on Mo2C (Pbcn): electron–phonon coupling constant 0.51 (polycrystal, by McMillan's formula, inverted McMillan formula).", "Measured on Mo2C (hexagonal, P63/mmc): resistivity 71 μΩ cm.", "Measured on Mo2C (hexagonal, P63/mmc): resistivity 41 μΩ cm (single crystal, along c, approximate, annealed at 2200 C for 4 h).", "Measured on Mo2C (hexagonal, P63/mmc): resistivity 57 μΩ cm.", "Measured on Mo2C (hexagonal, P63/mmc): resistivity 97.5 μΩ cm.", "Measured on Mo2C (hexagonal, P63/mmc): resistivity 100 μΩ cm."], "ground_state": {"method": "r²SCAN", "program": "dft", "energy_above_hull_meV_per_atom": 19, "magnetic_order": "none"}, "notes_on_the_results": {"notes": ["In μΩ cm, the resistivity is 1207 times the transport coupling, λ_tr, over the square of the plasma energy in eV, times 0.90 for how fully 300 K excites the phonons, and times 0.98 for the rest: the current favours the states that scatter least, and the bands change within kT of the Fermi level. The rise with temperature and the value at 77 K are by Ziman's formula, which at 77 K lay 10 to 80% above the full Boltzmann equation in our tests.", "The mean free path is so short that a real crystal's resistivity would begin to saturate, below the value given. The wire is a square one along the best of three directions at right angles, whose walls scatter every electron diffusely. Wires in other directions may differ: in our two tests on cubic metals, they gave up to 7% more in NiAl, and about twice as much in ReO₃.", "The mean free path isn't scaled to the converged plasma energy, and its convergence with the mesh for the Fermi surface wasn't checked. With an eighth of the points on the mesh for the Fermi surface, the resistivity comes out 8% higher, and changes by up to 10% along single directions, and the wire's differs by 2%. That is usually mostly the coarser mesh's own error, and no error bar. The full mesh's density of states is within 3% of the converged one. The phonons' own mesh wasn't refined. The phonons were calculated directly at only some of the wavevectors that would double the primitive cell, so an instability there could be missed. They are only interpolated at q = (0, 0, 0.5) and q = (0.5, 0, 0.5) in the reciprocal axes of the cell that is given.", "The remaining notes are on the crystal's structure and ground state.", "The crystal lies 19 meV per atom above another structure of this formula, one from the Materials Project in space group Pbcn."]}, "run_times": {"this_property": ["r²SCAN single point, 2 runs (9 atoms): 5 s (96 k-points) and 11 s (1,100 k-points) on 4 vCPUs (AMD EPYC).", "r²SCAN relaxation (9 atoms, 392 k-points, 5 steps): 8 s on 16 vCPUs (Intel Xeon).", "r²SCAN DFPT electron–phonon coupling with its ground state, Boltzmann resistivity and Eliashberg equations (9 atoms, 324 k-points, 12-point q-mesh, 6,144-point fine k- and q-mesh): 17 min on 60 vCPUs (AMD EPYC).", "Together these used 17 vCPU-hours."]}}